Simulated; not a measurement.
{"formula": "Ba6AgAu2N", "space_group": "R3", "property": "electric field gradients and quadrupole couplings", "method": {"name": "r²SCAN", "program": "dft", "known_error": "These runs use's own PAW data, which differ from the ground state's."}, "notes": ["The gradients are for atoms at rest. Vzz is the tensor's principal value of largest size. A coupling is the size of eQVzz/h, for the isotope's tabulated quadrupole moment Q (Stone, IAEA, INDC(NDS)-0833, 2021). A site's number counts its element's sites in the structure's order.", "Spin–orbit coupling is left out, which can move the gradients at and beside Au. In our tests it moved some heavy elements' by next to nothing, and Bi's in Bi₂Se₃ by over half."], "caution": "Some of these results are doubtful; see the notes after them.", "values": {"sites": {"Ba1": {"Vzz_1e21_V_per_m2": -11.9, "asymmetry": 0.73, "isotope": "137Ba", "quadrupole_coupling_size_MHz": 67.6, "highest_NQR_line_MHz": 36.7}, "Ba2": {"Vzz_1e21_V_per_m2": -16.7, "asymmetry": 0.34, "isotope": "137Ba", "quadrupole_coupling_size_MHz": 95.1, "highest_NQR_line_MHz": 48.4}, "Ag": {"Vzz_1e21_V_per_m2": -1.1, "asymmetry": 0.0}, "Au1": {"Vzz_1e21_V_per_m2": -2.09, "asymmetry": 0.0, "Vzz_axis": "along c", "isotope": "197Au", "quadrupole_coupling_size_MHz": 27.6, "highest_NQR_line_MHz": 13.8}, "Au2": {"Vzz_1e21_V_per_m2": -5.75, "asymmetry": 0.0, "Vzz_axis": "along c", "isotope": "197Au", "quadrupole_coupling_size_MHz": 76.0, "highest_NQR_line_MHz": 38.0}, "N": {"Vzz_1e21_V_per_m2": -0.32, "asymmetry": 0.0, "isotope": "14N", "quadrupole_coupling_size_MHz": 0.157, "highest_NQR_line_MHz": 0.118}}}, "structure": {"cell": {"a": 7.893, "c": 22.071}, "sites": [["Ba", "9b", 0.0074, 0.7174, 0], ["Ba", "9b", 0.0492, 0.3717, 0.5154], ["Ag", "3a", 0, 0, 0.4241], ["Au", "3a", 0, 0, 0.1102], ["Au", "3a", 0, 0, 0.5942], ["N", "3a", 0, 0, 0.9204]], "relaxed_in": "r²SCAN", "starting_structure": "a calculated one from the Alexandria database"}, "ground_state": {"method": "r²SCAN", "program": "dft", "energy_above_hull_meV_per_atom": 88, "magnetic_order": "none"}, "notes_on_the_results": {"notes": ["By Löwdin's projections in the DFT code, Au1's d orbitals hold 9.71 electrons, and dxy + dx²−y² − (dxz + dyz)/2 − dz² is +0.01, with z along the axis of Vzz; Au2's d orbitals hold 9.69 electrons, and dxy + dx²−y² − (dxz + dyz)/2 − dz² is −0.02, with z along the axis of Vzz. These counts move charge from anions to cations, so they compare only between sites with like neighbours, and to about 0.03 electron. A positive imbalance makes Vzz more positive, but uneven p orbitals, which aren't counted, often outweigh it.", "The gradient at Au1 and Au2 is less sure than the known error says. Those of linear gold(I) were 11 to 38% too small, and those of square-planar gold(III) up to 1.9 mm/s off, most of all where the measured one is near zero.", "At Ba1, Ba2, Ag and N, a coarser mesh of k-points may change the gradient by up to a quarter, or by 0.04 × 10²¹ V/m² where it is small."]}, "run_times": {"this_property": ["r²SCAN single point with electric field gradients (10 atoms, 11×11×11 k-mesh): 2.6 min on 16 vCPUs (Intel Xeon).", "r²SCAN single point with electric field gradients on a coarser k-mesh as a check (10 atoms, 448 k-points): 3.9 min on 4 vCPUs (Intel Xeon).", "r²SCAN single point (10 atoms, 245 k-points): 24 s on 16 vCPUs (AMD EPYC).", "Together these used 63 vCPU-minutes."]}}